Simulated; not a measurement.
{"property": "how strain changes a point defect's energies", "host": "rock-salt TiN", "formula": "TiN", "defect": "Re on a site of Ti", "symbol": "Re_Ti", "method": "Plane-wave PAW DFT, in a supercell of 128 sites with 6×6×6 k-points, Methfessel–Paxton smearing of 0.2 eV and the defect's own symmetry, at 0 K and without vibrations, dispersion or spin–orbit coupling. It started on that site and was rattled and relaxed, and no other site was searched. PBEsol relaxed the atoms to 0.005 eV/Å without strain, and to 0.01 at each strain of the series. r²SCAN and RPBE each moved the atoms again, without strain. Each method has its own lattice and elastic constants, and its cutoff's middle is 510 eV in PBEsol, 570 eV in r²SCAN and 510 eV in RPBE. Each relaxed cell was searched for lower electronic states of that symmetry. A strained one starts from the unstrained structure and magnetic order, so another form may come lower under strain. Dipoles come from the stress less the perfect supercell's, averaged over the defect's own symmetry.", "known_error": "On about 4×4×4 k-points the main method (PBEsol, or RPBE in Fe, Co and Ni) missed 63 measured volumes of solutes and vacancies in elemental metals by just over 25% of their mean size on average, with every clear sign right, which narrowly fails a mark that was set beforehand. It was worst in iron and for both vacancies that were checked, whose contractions came out about twice the measured ones. No compound was checked. The series' departures from straight lines depend on the k-mesh, and are unsure.", "definitions": "Strain and stress are positive in tension. The conventional cell's a lies along x and its b in the plane of x and y, and tensors are listed as xx, yy, zz, yz, xz and xy. The elastic dipole is minus the formation energy's slope in the strain, with the atoms' chemical potentials fixed. The relaxation volume is that energy's slope in the pressure, where 1 Å³ is 6.24 meV/GPa. It's the crystal's change of volume at a fixed number of sites. An atom's listed neighbours are only its nearest, and may leave out bonds that are over about a tenth longer. Under biaxial strain the crystal is a film on the named plane with a free face, and under uniaxial stress a bar along the named direction with free sides, both by linear elasticity.", "notes": [], "host_crystal": {"space_group": "Fm-3m", "a_b_c_Å": {"PBEsol": [4.204, 4.204, 4.204], "r²SCAN": [4.232, 4.232, 4.232], "RPBE": [4.274, 4.274, 4.274]}, "volume_per_atom_Å3": {"PBEsol": 9.29, "r²SCAN": 9.47, "RPBE": 9.76}, "bulk_modulus_GPa": {"PBEsol": 301, "r²SCAN": 296, "RPBE": 262}, "elastic_constants_in_PBEsol_GPa": {"C11": 644, "C12": 129, "C44": 173}}, "structure_in_PBEsol": {"point_group_within_0.04_Å": "3m", "in_words": "One Re has 6 N at 2.12 to 2.15 Å, and lies on a site of Ti, which in the perfect crystal has 6 neighbours at a mean 2.10 Å.", "nearest_atoms_Å": ["Re 0.00 0.00 0.00", "N 2.12 -0.04 -0.04", "N -0.04 -0.04 2.12", "N -0.04 2.12 -0.04", "N -0.04 -0.04 -2.15", "N -0.04 -2.15 -0.04", "N -2.15 -0.04 -0.04"]}, "Bader_charges_and_volumes_in_PBEsol": "Re +1.29 e and 12.3 Å³; the perfect host's N -1.73 e and 10.8 Å³; the perfect host's Ti +1.73 e and 7.8 Å³", "elastic_dipole_eV": {"PBEsol": [1.2, 1.2, 1.2, -0.1, -0.1, -0.1], "r²SCAN": [1.3, 1.3, 1.3, -0.3, -0.3, -0.3], "RPBE": [1.1, 1.1, 1.1, -0.2, -0.2, -0.2]}, "relaxation_volume_Å3": {"PBEsol": 0.6, "r²SCAN": 0.7, "RPBE": 0.7}, "slopes_of_the_formation_energy": {"meV_per_%_of_biaxial_strain": {"(0 0 1)": {"PBEsol": -19, "r²SCAN": -20, "RPBE": -17}}, "meV_per_%_of_strain_under_uniaxial_stress": {"[1 0 0]": {"PBEsol": -8, "r²SCAN": -8, "RPBE": -7}}}, "agreement_of_the_methods": "Each of the defect's volumes and slopes has 3 methods. Of the 2 that aren't close to zero, they agree on every sign, and their range is a median 14% of the largest size.", "series_in_PBEsol": {"hydrostatic_pressure": {"volume_change_%": [-1.5, 0.0, 1.5], "pressure_GPa": [4.67, 0.0, -4.36], "defect": {"change_in_formation_energy_meV": [20, 0, -17], "mean_distance_from_Re_to_its_6_nearest_N_Å": [2.127, 2.136, 2.145]}}, "biaxial_strain_on_(0 0 1)": {"strain_%": [-2.0, -1.0, 0.0, 1.0, 2.0], "stress_GPa": [-16.43, -7.69, 0.0, 6.76, 12.67], "volume_change_per_unit_strain": 1.6, "defect": {"change_in_formation_energy_meV": [48, 21, 0, -19, -37], "mean_distance_from_Re_to_its_6_nearest_N_Å": [2.115, 2.126, 2.136, 2.144, 2.153]}}, "uniaxial_stress_along_[1 0 0]": {"strain_%": [-1.0, 0.0, 1.0], "stress_GPa": [-6.35, 0.0, 5.67], "volume_change_per_unit_strain": 0.67, "defect": {"change_in_formation_energy_meV": [9, 0, -10], "mean_distance_from_Re_to_its_6_nearest_N_Å": [2.131, 2.136, 2.139]}}}, "run_times": ["PBEsol relaxation, in the DFT code (128 atoms): 57 s on 32 vCPUs (Intel Xeon).", "PBEsol relaxation and search for lower states of the perfect supercell, in the DFT code (128 atoms): 64 s on 32 vCPUs (AMD EPYC).", "PBEsol relaxation and search for lower states, in the DFT code (128 atoms): 1,468 s on 32 vCPUs (Intel Xeon).", "PBEsol relaxations and searches for lower states under strain of the perfect supercell, in the DFT code, 3 runs (128 atoms): 137 to 483 s each on 32 vCPUs (AMD EPYC).", "PBEsol relaxations and searches for lower states under strain, in the DFT code, 3 runs (128 atoms): 996 to 5,205 s each on 32 vCPUs (AMD EPYC).", "PBEsol relaxations and searches for lower states under strain, in the DFT code, in which at least one calculation stopped for want of memory, 2 runs (128 atoms): 663 to 925 s each on 32 vCPUs (Intel Xeon).", "r²SCAN relaxation and search for lower states of the perfect supercell, in the DFT code (128 atoms): 95 s on 32 vCPUs (AMD EPYC).", "r²SCAN relaxation and search for lower states, in the DFT code (128 atoms): 1,127 s on 32 vCPUs (AMD EPYC).", "RPBE relaxation and search for lower states of the perfect supercell, in the DFT code (128 atoms): 60 s on 32 vCPUs (AMD EPYC).", "RPBE relaxation and search for lower states, in the DFT code (128 atoms): 1,265 s on 32 vCPUs (Intel Xeon)."]}